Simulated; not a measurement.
{"formula": "Rb5AuSb2", "space_group": "R-3m", "property": "Mössbauer parameters", "of": {"nucleus": "121Sb"}, "method": {"name": "r²SCAN+rVV10", "program": "dft", "known_error": "In our tests its isomer shifts missed 16 measured ones by 0.5 mm/s on average, and its quadrupole couplings missed 83 measured ones of various elements, three of them Sb's, by 10% in the median."}, "notes": ["The parameters are for atoms at rest. Velocities are for the γ ray of 37.13 keV. The coupling is eQVzz, for the ground level's tabulated quadrupole moment Q of −543 mb (Stone, IAEA, INDC(NDS)-0833, 2021).", "The isomer shift is against InSb, from the density at the nucleus by a straight line that is fitted to the measured shifts of 16 sites. In our tests that line put InSb itself at +0.47 mm/s, and not at zero. How well it ranks similar crystals hasn't been tested.", "Spin–orbit coupling is left out, which can move the gradients at and beside Au and Sb. In our tests it moved some heavy elements' by next to nothing, and Bi's in Bi₂Se₃ by over half.", "The remaining notes are on the crystal's structure and ground state.", "The gap in r²SCAN+rVV10 is typically 20 to 30% too narrow, by our tests."], "values": {"sites": {"Sb": {"isomer_shift_mm_per_s": 0.99, "quadrupole_coupling_mm_per_s": -4.99, "Vzz_1e21_V_per_m2": 11.4, "asymmetry": 0, "Vzz_axis": "along c (towards a neighbouring Au)"}}}, "structure": {"cell": {"a": 6.137, "c": 29.273}, "sites": [["Rb", "3a", 0, 0, 0], ["Rb", "6c", 0, 0, 0.1365], ["Rb", "6c", 0, 0, 0.2837], ["Au", "3b", 0, 0, 0.5], ["Sb", "6c", 0, 0, 0.4096]], "relaxed_in": "r²SCAN+rVV10", "starting_structure": "a calculated one from the Alexandria database"}, "ground_state": {"method": "r²SCAN+rVV10", "program": "dft", "energy_above_hull_meV_per_atom": 0, "magnetic_order": "none"}, "notes_on_the_results": {"notes": ["By Löwdin's projections, Sb's valence shell holds 1.76 s and 4.61 p electrons, of which the p orbital along the axis of Vzz holds 1.38 electrons, and the two across it 1.62 each on average. These counts move charge from anions to cations, so they compare only between sites with like neighbours, and to about 0.03 electron. In our tests such counts followed large changes of a gradient, but not always those of about 10%. In a few test crystals an s electron was worth about −19 mm/s of shift, and a p electron +1."]}, "run_times": {"this_property": ["r²SCAN+rVV10 single point with electric field gradients (8 atoms, 108 k-points): 16 s on 4 vCPUs (AMD EPYC).", "r²SCAN+rVV10 single point (8 atoms, 108 k-points): 17 s on 4 vCPUs (AMD EPYC).", "Together these used 2.2 vCPU-minutes."]}}